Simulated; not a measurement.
{"formula": "Ti2PdP2", "space_group": "P6_3/mmc", "property": "optical response and colour of a metal", "method": {"name": "r²SCAN", "program": "dft", "known_error": "In our tests on 21 metals, its reflectance near 633 nm missed the measured one by 4 percentage points in the median, but by 19 to 28 in copper, TiN and AuAl₂, and in an earlier test by 38 in VN."}, "notes": ["The spectrum is that of independent particles, without local fields or spin–orbit coupling. The free electrons' damping isn't calculated, but taken as 0.1 eV. The transitions between bands are smeared by 0.1 eV, and their lifetimes, which would smooth peaks and dips, are left out.", "A reflectance is a flat surface's at normal incidence, and the colour is that of its mirror reflection in daylight. They and ε are means over polarisations. The film is free-standing and has that mean ε, and the sunlight is AM1.5G. The sphere is far smaller than the wavelength, and a value for a range is a mean over photon energy.", "The lowest plasmon is taken as the first energy at which ε₁ rises through zero with an ε₂ under 2, or under 5 if that zero is sharp. The strongest peak of energy loss can lie far higher. Over 8 eV ε₁ often grazes zero, so the plasmon can be many eV wide, and another zero could have counted. Its energy hasn't been tested against measurement."], "values": {"unscreened_plasma_energy_of_free_electrons_eV": 2.38, "polarisation_of_plasmon_and_onset": "none, as they are those of the mean ε", "lowest_plasmon_eV": 18.79, "interband_onset_eV": null, "reflectance_percent": {"450 nm": 48, "550 nm": 47, "633 nm": 52, "650 nm": 53}, "permittivity_at_633_nm": {"ε1": 0.4, "ε2": 18}, "interband_ε2": {"0.5 eV": 57, "0.75 eV": 48, "1 eV": 36, "1.25 eV": 29, "1.5 eV": 25, "2 eV": 17, "3 eV": 12, "5 eV": 8.4}, "colour_CIELAB": {"L*": 75, "a*": 3, "b*": 1, "C*": 3}, "sunlight_absorbed_by_an_opaque_piece_percent": 45, "daylight_through_a_10_nm_film_percent": 27, "width_of_hyperbolic_range_eV": 0.0, "absorption_of_a_small_sphere_in_water_um2_per_um3": {"400 to 700 nm": 16, "700 to 1350 nm": 5.1}, "mean_interband_ε2_from_800_to_2500_nm": 38}, "structure": {"cell": {"a": 3.844, "c": 12.057}, "sites": [["Ti", "4f", "1/3", "2/3", 0.6001], ["Pd", "2b", 0, 0, 0.25], ["P", "2a", 0, 0, 0], ["P", "2c", "1/3", "2/3", 0.25]], "relaxed_in": "r²SCAN", "starting_structure": "a guess, made by putting other elements into a known structure and scaling its cell"}, "ground_state": {"method": "r²SCAN", "program": "dft", "energy_above_hull_meV_per_atom": 172, "magnetic_order": "none"}, "notes_on_the_results": {"notes": ["The mean ε₁ first rises through zero at 0.33 eV, but with an ε₂ of 81 that is too damped to count as a plasmon. The lowest zero that is sharp, or has little loss, is the plasmon at 18.79 eV.", "The mean ε₂ of the transitions between bands is already over 1 at 0.3 eV, the lowest energy that is looked at, so no onset is given. A clear window, in which it stays under 1 just above the plasmon, is looked for only where the plasmon lies under 5 eV.", "At 633 nm, by axis, ε is 2.3 + 19i across c and −3.3 + 15i along c. Depending on the polarisation, it reflects 51% across c and 54% along c, a contrast of 3 points.", "The absorption of a small sphere of it in water has no strong, clear peak between 0.5 and 5 eV, but rises to 57 μm² per μm³ by 5 eV. The sphere's plasmon needs ε₁ near −3.5 and a small ε₂.", "From 0.82 eV to 2.29 eV, ε₁ is negative for one polarisation and positive for another, and that is the widest of several such stretches. But to count as hyperbolic it has to be larger in size than ε₂ in both, and no such range is 0.05 eV wide. Within that stretch it comes nearest at 2.16 eV, where ε is 4.1 + 18i across c and −2.6 + 12i along c."]}, "run_times": {"this_property": ["r²SCAN single point with independent-particle optics (10 atoms, 484 k-points, 130 bands, k·p interpolation between the k-points): 77 s on 4 vCPUs (AMD EPYC)."]}}